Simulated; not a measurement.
{"formula": "CaLa3N", "space_group": "Pm-3m", "property": "Bader charges", "method": {"name": "r²SCAN+rVV10, with Bader's analysis of the density", "program": "our DFT code", "known_error": "In our tests on over 100 crystals, our DFT code's and VASP's mean charges of an element differed by 0.01 e in the median, and by about 0.3 e at most, in perchlorates, where our DFT code's match a calculation with all the electrons."}, "notes": ["A Bader charge is not an oxidation state: in a salt it's usually smaller, and in an alloy it also counts how the atoms share the space.", "Our own script averages the atoms' charges, and gives any maximum of the density on a bond between two like atoms of a non-metal or metalloid to those atoms.", "Electrons between the atoms, as in an electride, count as an atom's unless the density has a maximum there."], "values": {"mean_charges_e": {"Ca": 0.98, "La": 0.3, "N": -1.87}, "mean_basin_volumes_Å3": {"Ca": 18.8, "La": 36.9, "N": 16.7}, "electrons_outside_the_atoms_per_formula_unit": 0.02}, "structure": {"cell": {"a": 5.271}, "sites": [["Ca", "1a", 0, 0, 0], ["La", "3c", 0, 0.5, 0.5], ["N", "1b", 0.5, 0.5, 0.5]], "relaxed_in": "r²SCAN+rVV10", "starting_structure": "a calculated one from the Alexandria database"}, "ground_state": {"method": "r²SCAN+rVV10", "program": "our DFT code", "energy_above_hull_meV_per_atom": 98, "magnetic_order": "none"}, "notes_on_the_results": {"notes": ["The density has maxima away from the nuclei, whose 0.02 electrons per formula unit belong to no atom."]}, "run_times": {"this_property": ["Our DFT code, r²SCAN+rVV10 single point with Bader charges (5 atoms, 686 k-points): 12 s on 4 vCPUs (AMD EPYC)."]}}